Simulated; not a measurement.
{"formula": "Ta4CoRh", "space_group": "P4/mcc", "property": "plasma frequency and Fermi velocity", "method": {"name": "r²SCAN", "program": "The DFT code and BoltzTraP2 26.3.1", "known_error": "In our tests on 28 metals, its plasma frequencies missed the measured ones by 13% in the median and were mostly too high, most of all in the magnets Fe and FeSn, at 1.7 and 2.6 times the measured."}, "notes": ["BoltzTraP2 interpolated the bands from 120 irreducible k-points. The sums over the Fermi surface are at 300 K, without spin–orbit coupling. The plasma frequency is Drude's, unscreened. All electrons are taken to have one mean free path λ, which isn't calculated. Correlations that make electrons heavier are left out.", "The remaining notes are on the crystal's structure and ground state.", "r²SCAN puts the magnetic metals Cr, Fe and Co too low in energy beside many of their compounds, so one that has been made can seem unstable, most of all where that element is among its competing phases."], "structure": {"cell": {"a": 6.181, "c": 5.069}, "sites": [["Ta", "8m", 0.151, 0.3324, 0], ["Co", "2a", 0, 0, 0.25], ["Rh", "2c", 0.5, 0.5, 0.25]], "relaxed_in": "r²SCAN", "starting_structure": "a calculated one from the Alexandria database"}, "values": {"plasma_frequency_eV": 3.01, "rms_fermi_velocity_1e5_m_per_s": 2.96, "resistivity_times_mean_free_path_1e-16_ohm_m2": 16.9, "lowest_plasma_frequency_eV": 2.8, "highest_plasma_frequency_eV": 3.38, "resistivity_times_mean_free_path_along_best_axis_1e-16_ohm_m2": 13.5, "resistivity_times_mean_free_path_along_worst_axis_1e-16_ohm_m2": 19.3}, "ground_state": {"method": "r²SCAN", "program": "dft", "energy_above_hull_meV_per_atom": 55, "magnetic_order": "none"}, "notes_on_the_results": {"notes": ["The plasma frequency is 2.80 eV in the ab plane and 3.38 along c, with a root mean square of 3.01. On their own k-mesh, these sums have 0.64 states per eV and atom at the Fermi level.", "The resistivity times λ is 19.3 × 10⁻¹⁶ Ω m² in the ab plane and 13.5 along c, with a harmonic mean of 16.9."]}, "run_times": {"this_property": ["r²SCAN single point with band energies (12 atoms, 250 k-points, bands at 54 k-points): 34 s on 4 vCPUs (Intel Xeon).", "r²SCAN single point with band energies, 2 runs (12 atoms, 250 k-points): 12 s (bands at 320 k-points) and 32 s (bands at 120 k-points) on 16 vCPUs.", "BoltzTraP2, band interpolation and Boltzmann transport, 2 runs (12 atoms, 10 bands): 3 s (120 irreducible k-points) and 4 s (54 irreducible k-points) on 4 vCPUs (Intel Xeon).", "Together these used 14 vCPU-minutes."]}}